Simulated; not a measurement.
{"material": "AuAl₂ on diamond(111)", "family": "contacts to diamond", "design": {"semiconductor": "diamond", "face": "(111)", "contact": "AuAl2", "termination": null}, "name": "AuAl₂ on diamond(111)", "semiconductor": "diamond", "semiconductor_face": "(111)", "contact": "AuAl2", "contact_structure": "fluorite type", "contact_space_group": "Fm-3m", "spin": "none, so any magnetic order is left out", "terminating_element": null, "segregated_element": null, "method": "Periodic cells of alternating semiconductor and contact, each with two interfaces and its own orientation of the contact, which takes the strain. The learned potential PET-MAD chose each cell's endings and arrangement. Our DFT code then relaxed all but the semiconductor's middle in r²SCAN (PAW, 480 eV). A barrier joins r²SCAN's Fermi level to the bulk's HSE06 band edges through the electrostatic potential in that middle, with spin–orbit coupling in the valence edge. It and the interface energy are means of the cell's two interfaces. The interface energy is against the bulk semiconductor and the strained contact, whose strain energy is the learned potential's, at the chemical potentials given, which are in the middle of any range that is left free, and against the pure element for any added atoms. That with no reservoir has each cell at the potentials that favour it least, of those that the two crystals allow. A relaxation has settled once its forces are under 0.12 eV/Å and the next step promises under 0.03 eV, or once they are under 0.35 eV/Å and two steps have gained under 0.03 eV.", "check_against_measurements": {"summary": "This method failed its comparison with measurements on such contacts. Against published hole barriers of 38 contacts on bare or terminated diamond, it was 0.62 eV off (root mean square), and 0.31 eV too high on average. The difference between two contacts or terminations was 0.66 eV off, which ties with the 0.67 eV of predicting none. Compounds and interface energies are unchecked. That comparison came before terminated faces were made to keep their order, and a rerun of most of those cases was no better. The calculated gap is 5.30 eV, against a measured 5.47 (as quoted by Baumann and Nemanich, Journal of Applied Physics 83, 2072, 1998). So these values are this method's, and aren't known to be a real contact's.", "properties": {}}, "notes": ["with one cell, the barrier is that of the arrangement found, and another search could give a different one", "every interface is clean and at 0 K; the search lets the outer 3 to 4 Å of each crystal mix, which for a reactive metal can take up most or all of the contact, as that may be only 11 Å thick", "the search is short and can miss the lowest arrangement, and the barriers have no image lowering or band bending", "the k-mesh is shifted to leave out the zone's centre, so states at a band's very edge aren't sampled; a negative barrier means that the Fermi level lies in the band, and its size is rough", "VASP supplied the band edges' small steps from the k-mesh to the true extrema, and the spin–orbit shift"], "electron_barrier_eV": 4.27, "hole_barrier_eV": 1.02, "hse06_band_gap_eV": 5.3, "interface_energy_J_per_m2": 3.2, "interface_energy_with_no_reservoir_J_per_m2": 3.38, "values_are": "means over the cells", "cells_without_a_result": 0, "barrier_standard_error_eV": 0.14, "barrier_standard_error_is": "from the 0.14 eV by which such a contact's cells usually scatter", "chemical_potentials_against_the_elements_eV": {"C": 0.0, "Au": -0.73, "Al": -0.36}, "cells": [{"contact_face": "(111)", "contact_strains_percent": [2.6, 2.6], "area_angstrom2": 32.9, "formula": "C108Al14Au6", "electron_barrier_eV": 4.27, "hole_barrier_eV": 1.02, "interface_energy_J_per_m2": 3.2, "k_mesh": [6, 4, 1], "largest_force_eV_per_angstrom": 0.256, "relaxation_settled": true, "thickest_mixed_layer_angstrom": 0.0, "contact_atoms": 20, "contact_atoms_over_3.6_angstrom_from_the_semiconductors": 10, "structure_from_the_learned_potential": {"lattice_angstrom": [[0.0, 4.361, 0.0], [-7.553, 0.0, 0.0], [1.282, 2.047, 29.841]], "species": ["Au", "Au", "Al", "Al", "Al", "C", "C", "C", "C", "C", "C", "C", "C", "C", "C", "C", "C", "C", "C", "C", "C", "C", "C", "C", "C", "C", "C", "C", "C", "C", "C", "C", "C", "C", "C", "C", "C", "C", "C", "C", "C", "C", "C", "C", "C", "C", "C", "C", "C", "C", "C", "C", "C", "C", "C", "C", "C", "C", "C", "C", "C", "C", "C", "C", "C", "C", "C", "C", "C", "C", "C", "C", "C", "C", "C", "C", "C", "C", "C", "C", "C", "C", "C", "C", "C", "C", "C", "C", "C", "C", "C", "C", "C", "C", "C", "C", "C", "C", "C", "C", "C", "C", "C", "C", "C", "C", "C", "C", "C", "C", "C", "C", "C", "Al", "Al", "Al", "Au", "Au", "Al", "Al", "Al", "Al", "Au", "Au", "Al", "Al", "Al", "Al"], "cartesian_positions_angstrom": [[-3.6, 0.708, -11.481], [-7.487, 2.768, -11.387], [-2.484, 2.899, -10.599], [-0.127, 0.556, -10.08], [-5.319, 1.808, -10.081], [-2.515, 2.916, -8.544], [-1.246, 0.727, -8.472], [-3.79, 0.732, -8.467], [-5.043, 2.904, -8.469], [-6.302, 0.736, -8.46], [0.0, 2.916, -8.419], [-2.515, 1.457, -8.055], [-3.78, 3.633, -8.046], [-1.266, 3.637, -8.001], [-6.288, 3.635, -7.998], [-0.002, 1.467, -7.945], [-5.036, 1.457, -7.947], [-3.777, 3.634, -6.436], [-1.26, 3.628, -6.416], [-2.52, 1.455, -6.434], [-6.295, 3.632, -6.409], [-7.554, 1.456, -6.392], [-5.032, 1.445, -6.397], [-2.524, 4.36, -5.925], [-3.773, 2.181, -5.916], [-7.552, 4.356, -5.904], [-1.263, 2.18, -5.907], [-5.033, 4.353, -5.909], [-6.293, 2.179, -5.898], [-2.516, 0.002, -4.368], [0.002, 4.361, -4.36], [-1.26, 2.18, -4.364], [-3.772, 2.182, -4.364], [-5.03, 4.358, -4.363], [-6.29, 2.181, -4.357], [-3.773, 0.727, -3.853], [-5.03, 2.907, -3.849], [-1.259, 0.728, -3.853], [-2.515, 2.908, -3.855], [-6.29, 0.725, -3.849], [-7.554, 2.907, -3.851], [-3.777, 0.727, -2.313], [-5.036, 2.907, -2.313], [-1.259, 0.727, -2.313], [-2.518, 2.907, -2.313], [-6.294, 0.727, -2.313], [-7.553, 2.907, -2.313], [-2.518, 1.454, -1.799], [-3.777, 3.634, -1.799], [0.0, 1.454, -1.799], [-1.259, 3.634, -1.799], [-5.036, 1.454, -1.799], [-6.294, 3.634, -1.799], [-2.518, 1.454, -0.257], [-3.777, 3.634, -0.257], [0.0, 1.454, -0.257], [-1.259, 3.634, -0.257], [-5.036, 1.454, -0.257], [-6.294, 3.634, -0.257], [-1.259, 2.18, 0.257], [-2.518, 4.361, 0.257], [-6.294, 2.18, 0.257], [0.0, 4.361, 0.257], [-3.777, 2.18, 0.257], [-5.036, 4.361, 0.257], [-1.259, 2.18, 1.799], [-2.518, 4.361, 1.799], [-6.294, 2.18, 1.799], [0.0, 4.361, 1.799], [-3.777, 2.18, 1.799], [-5.036, 4.361, 1.799], [0.0, 2.907, 2.313], [-1.259, 0.727, 2.313], [-5.036, 2.907, 2.313], [-6.294, 0.727, 2.313], [-2.518, 2.907, 2.313], [-3.777, 0.727, 2.313], [0.002, 2.908, 3.85], [-1.256, 0.731, 3.848], [-5.034, 2.903, 3.856], [-6.297, 0.727, 3.857], [-2.519, 2.908, 3.847], [-3.786, 0.73, 3.851], [-2.524, 1.454, 4.356], [-1.256, 3.639, 4.359], [-7.55, 1.456, 4.368], [-3.778, 3.635, 4.366], [-6.293, 3.631, 4.369], [-5.041, 1.452, 4.374], [-2.52, 1.455, 5.895], [-1.256, 3.638, 5.897], [-7.546, 1.459, 5.914], [-3.782, 3.631, 5.914], [-6.298, 3.629, 5.924], [-5.038, 1.454, 5.927], [-1.262, 2.183, 6.385], [-2.515, 0.001, 6.39], [0.0, 0.007, 6.425], [-3.778, 2.179, 6.424], [-6.288, 2.179, 6.444], [-5.042, 4.355, 6.43], [-1.259, 2.191, 7.921], [-2.514, 0.012, 7.935], [-0.008, 0.006, 8.03], [-5.034, 4.367, 8.021], [-3.775, 2.174, 8.038], [-6.303, 2.178, 8.06], [-1.274, 0.751, 8.416], [-2.507, 2.918, 8.456], [-3.766, 0.719, 8.477], [-0.02, 2.905, 8.485], [-5.035, 2.912, 8.479], [-6.294, 0.72, 8.545], [-1.126, 2.4, 10.062], [-3.172, 4.134, 10.104], [-6.185, 0.632, 10.593], [-5.005, 2.833, 11.342], [-1.151, 0.416, 11.588], [-7.404, 2.671, 12.404], [-3.706, 0.766, 12.429], [-4.933, 2.817, 13.995], [-1.141, 0.537, 14.138], [-3.691, 0.598, 14.936], [-7.42, 2.714, 14.931], [-6.185, 0.535, 15.824], [-2.425, 2.789, 15.773], [-3.691, 0.723, 17.457], [-7.487, 2.682, 17.411]]}, "structure_relaxed_in_r2scan": {"lattice_angstrom": [[0.0, 4.361, 0.0], [-7.553, 0.0, 0.0], [1.166, 2.153, 29.958]], "species": ["Au", "Au", "Al", "Al", "Al", "C", "C", "C", "C", "C", "C", "C", "C", "C", "C", "C", "C", "C", "C", "C", "C", "C", "C", "C", "C", "C", "C", "C", "C", "C", "C", "C", "C", "C", "C", "C", "C", "C", "C", "C", "C", "C", "C", "C", "C", "C", "C", "C", "C", "C", "C", "C", "C", "C", "C", "C", "C", "C", "C", "C", "C", "C", "C", "C", "C", "C", "C", "C", "C", "C", "C", "C", "C", "C", "C", "C", "C", "C", "C", "C", "C", "C", "C", "C", "C", "C", "C", "C", "C", "C", "C", "C", "C", "C", "C", "C", "C", "C", "C", "C", "C", "C", "C", "C", "C", "C", "C", "C", "C", "C", "C", "C", "C", "Al", "Al", "Al", "Au", "Au", "Al", "Al", "Al", "Al", "Au", "Au", "Al", "Al", "Al", "Al"], "cartesian_positions_angstrom": [[-3.605, 0.699, -11.538], [-7.484, 2.718, -11.45], [-2.465, 2.894, -10.601], [-0.121, 0.497, -10.094], [-5.31, 1.797, -10.087], [-2.512, 2.907, -8.536], [-1.244, 0.721, -8.479], [-3.789, 0.73, -8.461], [-5.042, 2.903, -8.481], [-6.298, 0.727, -8.461], [-0.005, 2.91, -8.395], [-2.516, 1.449, -8.056], [-3.777, 3.632, -8.053], [-1.267, 3.632, -7.998], [-6.292, 3.625, -7.998], [0.001, 1.466, -7.953], [-5.03, 1.453, -7.944], [-3.779, 3.63, -6.442], [-1.262, 3.629, -6.421], [-2.517, 1.448, -6.443], [-6.29, 3.634, -6.413], [-7.555, 1.455, -6.397], [-5.034, 1.449, -6.402], [-2.525, 4.356, -5.93], [-3.769, 2.176, -5.924], [-7.553, 4.354, -5.911], [-1.265, 2.181, -5.912], [-5.03, 4.359, -5.912], [-6.295, 2.18, -5.904], [-2.518, -0.002, -4.373], [-0.002, 4.359, -4.366], [-1.263, 2.177, -4.366], [-3.772, 2.18, -4.372], [-5.034, 4.358, -4.367], [-6.293, 2.183, -4.362], [-3.775, 0.724, -3.858], [-5.031, 2.907, -3.854], [-1.26, 0.724, -3.854], [-2.518, 2.906, -3.856], [-6.295, 0.726, -3.856], [-7.556, 2.906, -3.854], [-3.777, 0.727, -2.313], [-5.036, 2.907, -2.313], [-1.259, 0.727, -2.313], [-2.518, 2.907, -2.313], [-6.294, 0.727, -2.313], [-7.553, 2.907, -2.313], [-2.518, 1.454, -1.799], [-3.777, 3.634, -1.799], [0.0, 1.454, -1.799], [-1.259, 3.634, -1.799], [-5.036, 1.454, -1.799], [-6.294, 3.634, -1.799], [-2.518, 1.454, -0.257], [-3.777, 3.634, -0.257], [0.0, 1.454, -0.257], [-1.259, 3.634, -0.257], [-5.036, 1.454, -0.257], [-6.294, 3.634, -0.257], [-1.259, 2.18, 0.257], [-2.518, 4.361, 0.257], [-6.294, 2.18, 0.257], [0.0, 4.361, 0.257], [-3.777, 2.18, 0.257], [-5.036, 4.361, 0.257], [-1.259, 2.18, 1.799], [-2.518, 4.361, 1.799], [-6.294, 2.18, 1.799], [0.0, 4.361, 1.799], [-3.777, 2.18, 1.799], [-5.036, 4.361, 1.799], [0.0, 2.907, 2.313], [-1.259, 0.727, 2.313], [-5.036, 2.907, 2.313], [-6.294, 0.727, 2.313], [-2.518, 2.907, 2.313], [-3.777, 0.727, 2.313], [-0.001, 2.912, 3.854], [-1.261, 0.729, 3.854], [-5.036, 2.908, 3.857], [-6.302, 0.728, 3.857], [-2.524, 2.908, 3.855], [-3.785, 0.731, 3.854], [-2.526, 1.453, 4.363], [-1.26, 3.637, 4.362], [-7.554, 1.459, 4.369], [-3.782, 3.639, 4.372], [-6.294, 3.634, 4.371], [-5.044, 1.454, 4.371], [-2.525, 1.459, 5.903], [-1.26, 3.634, 5.902], [-7.55, 1.451, 5.918], [-3.781, 3.631, 5.92], [-6.296, 3.64, 5.926], [-5.047, 1.459, 5.927], [-1.263, 2.179, 6.392], [-2.514, 0.004, 6.395], [-0.007, 0.001, 6.427], [-3.785, 2.179, 6.431], [-6.297, 2.189, 6.444], [-5.039, 4.363, 6.431], [-1.258, 2.183, 7.932], [-2.516, 0.015, 7.947], [-0.008, 0.006, 8.024], [-5.041, 4.361, 8.009], [-3.786, 2.18, 8.035], [-6.302, 2.179, 8.055], [-1.27, 0.741, 8.391], [-2.515, 2.92, 8.465], [-3.776, 0.726, 8.481], [-0.014, 2.911, 8.484], [-5.042, 2.914, 8.466], [-6.296, 0.721, 8.528], [-1.127, 2.569, 10.089], [-3.373, 4.06, 10.109], [-6.265, 0.685, 10.589], [-5.11, 2.864, 11.483], [-1.252, 0.486, 11.49], [-7.534, 2.713, 12.466], [-3.828, 0.75, 12.471], [-5.036, 2.838, 14.055], [-1.251, 0.58, 14.087], [-3.773, 0.634, 14.985], [-7.544, 2.764, 14.972], [-6.284, 0.575, 15.888], [-2.51, 2.824, 15.861], [-3.75, 0.739, 17.506], [-7.56, 2.716, 17.468]]}}], "notes_on_the_results": {"notes": ["the search could add or remove atoms at the chemical potentials given, as if from a reservoir, and the interface energy includes what that gained; had the two crystals been their only source, with pure elements left over, the same cells would give 3.38 J/m², or less if those elements reacted in turn"]}, "run_times": ["structure search with the learned potential PET-MAD (128 atoms): 836 s on 16 vCPUs (AMD EPYC).", "r²SCAN relaxation in our DFT code (128 atoms): 186 s on 16 vCPUs (Intel Xeon).", "r²SCAN single point in our DFT code (128 atoms): 231 s on 16 vCPUs (Intel Xeon)."]}